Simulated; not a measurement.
{"formula": "Li4Sr3Ge2N6", "space_group": "C2/m", "property": "Bader charges", "method": {"name": "r²SCAN, with Bader's analysis of the density", "program": "our DFT code", "known_error": "In our tests on over 100 crystals, our DFT code's and VASP's mean charges of an element differed by 0.01 e in the median, and by about 0.3 e at most, in perchlorates, where our DFT code's match a calculation with all the electrons."}, "notes": ["Sites are numbered by element in the order of the structure's list, and are given only where an element's atoms differ by 0.05 e or more.", "A Bader charge is not an oxidation state: in a salt it's usually smaller, and in an alloy it also counts how the atoms share the space.", "Our own script averages the atoms' charges, and gives any maximum of the density on a bond between two like atoms of a non-metal or metalloid to those atoms.", "The remaining notes are on the crystal's structure and ground state.", "The gap in r²SCAN is typically 20 to 30% too narrow, by our tests."], "structure": {"cell": {"a": 6.143, "b": 9.991, "c": 6.307, "beta": 91.36}, "sites": [["Li", "8j", 0.1371, 0.3207, 0.8811], ["Sr", "2a", 0, 0, 0], ["Sr", "4h", 0, 0.1901, 0.5], ["Ge", "4i", 0.388, 0, 0.6792], ["N", "4i", 0.3014, 0, 0.3694], ["N", "8j", 0.2039, 0.3441, 0.1982]], "relaxed_in": "r²SCAN", "starting_structure": "a measured one from the Crystallography Open Database"}, "values": {"mean_charges_e": {"Li": 0.86, "Sr": 1.46, "Ge": 1.82, "N": -1.92}, "charges_of_unlike_sites_e": {"N1": -1.83, "N2": -1.96}, "mean_basin_volumes_Å3": {"Li": 3.1, "Sr": 17.3, "Ge": 9.7, "N": 18.3}}, "ground_state": {"method": "r²SCAN", "program": "our DFT code", "energy_above_hull_meV_per_atom": 0, "magnetic_order": "none"}, "run_times": {"this_property": ["Our DFT code, r²SCAN single point with Bader charges (15 atoms, 192 k-points): 18 s on 4 vCPUs (AMD EPYC)."]}}